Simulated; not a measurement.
{"formula": "GeTe", "space_group": "R3m", "property": "point defect", "of": {"defect": "Mn on Ge's site"}, "method": {"name": "HSE06 supercell at one k-point, with the atoms relaxed from where r²SCAN+rVV10 left them after a search in PBEsol, and corrected for its size, with r²SCAN+rVV10's changes of energy in a larger supercell of 100 atoms", "program": "VASP 6.6.1, with our DFT code for the band gap and the permittivities, and pydefect 0.10.1 for the correction", "known_error": "Twelve levels of V to Ni in five semiconductors, none an oxide or halide, lay 0.2 eV too near the valence band on average and up to 0.75; those tests had no larger supercell and no relaxation in the hybrid. This method failed a later check on impurities in Ge, which was that check's only host with a gap under 1 eV. It missed 9 of 19 measured levels, and we allowed at most a fifth. With each missed one put at a band edge, it was off by 31% of the gap on average, and a guess of mid-gap by 24%. That leaves out 11 more, which it hadn't settled or hadn't been run for. This method failed a later check on 3d metals on a host atom's site, though it would have passed without the cases in Ge. It missed 10 of 29 measured levels, and we allowed at most a fifth. With each missed one put at a band edge, it was off by 22% of the gap on average, and a guess of mid-gap by 22%. That leaves out 16 more, which it hadn't settled or hadn't been run for. Of the 14 in hosts other than Ge it missed 1, and was off by 9%, against that guess's 22%."}, "notes": ["Charges from +3 to −3 were calculated, in a supercell of 50 atoms whose images lie 10.8 Å apart. There, at one mean-value k-point, away from Γ, VASP relaxed 45 defect structures with PBEsol, and then, with r²SCAN+rVV10, the best at each charge that the defect held. A relaxation stops, often at its first step in the second functional, once it is predicted to gain under 4 meV more in the first or 8 meV in the second, and that gain is counted. One that runs out of steps may have up to 50 meV left. The size correction (after Kumagai and Oba) uses a static permittivity of 39 to 104 by axis.", "Where Mn has a partly filled d or f shell, its levels are less sure, since its starting structures and spins come from semilocal functionals, and a hybrid too can misplace such a shell.", "Only the nearest neighbours are listed, so longer bonds may be left out.", "The remaining notes are on the crystal's structure and ground state.", "A real form can lie above another if it is made at high pressure or temperature. DFT can also misrank two forms, as r²SCAN puts rutile above anatase, and hcp Co above bcc.", "Without spin–orbit coupling, a narrow gap in r²SCAN+rVV10 of a compound of Sb, Te, Hg or Tl can be too wide as well as too narrow."], "caution": "The crystal's structure or ground state is in some doubt; see the notes after the results.", "values": {"host_band_gap_eV": 0.73, "stable_charges": [0], "transition_levels": []}, "structure": {"cell": {"a": 4.172, "c": 10.81}, "sites": [["Ge", "3a", 0, 0, 0], ["Te", "3a", 0, 0, 0.4677]], "relaxed_in": "r²SCAN+rVV10", "starting_structure": "a calculated one from the Materials Project"}, "ground_state": {"method": "r²SCAN+rVV10", "program": "our DFT code", "energy_above_hull_meV_per_atom": 24, "magnetic_order": "none"}, "notes_on_the_results": {"notes": ["VASP then relaxed the perfect cell and five of the defect's structures in HSE06, on the same lattice but without dispersion forces. The perfect cell's atoms moved by up to 0.01 Å, which gained 0.02 eV, and the defect's structures were given the same moves beforehand. The valence-band top is the perfect cell's highest level, moved by r²SCAN's step from its k-point to the true top, and the gap of 0.7 eV is HSE06's by our DFT code. These values leave out spin–orbit coupling, which narrows the ground state's gap by 0.08 eV.", "With r²SCAN+rVV10, VASP also relaxed the states that are stable or nearly so in a larger supercell, of 100 atoms whose images lie 14.0 Å apart, and corrected them likewise. That changed their energies by −0.10 eV at 0 and −0.08 eV at −1. HSE06 wasn't run in that cell, and its energies at those charges are given the same changes.", "The defect is neutral at every Fermi level, with no level found in the gap. No positive state was found to be stable in the gap. No negative state was found to be stable in the gap (though the crossing (0/−1) lies only 0.29 eV inside the conduction band).", "Counting from the valence-band top, the study from r²SCAN+rVV10's energies, in the same gap, has no level in the gap.", "At a charge of 0, with five unpaired electrons and 96% of the atoms' spin on one Mn, it has 6 Te at 2.86 to 3.11 Å, where Ge had 6 Te at 2.80 to 3.24 Å.", "In HSE06 some of the charge is in a band at a charge of +3, so that state is left out.", "The defect's own relaxation in HSE06 gained 0.01 eV at 0, 0.03 eV at −1 and 0.04 eV at −3.", "The functionals r²SCAN+rVV10, HSE06 and DD-RSH-CAM agree that this defect stays neutral, with no donor or acceptor level. These results aren't independent: each hybrid starts from r²SCAN+rVV10's structures and spins and tries no other charge, and r²SCAN+rVV10 takes HSE06's band edges.", "Across a series of dopants on Ge's site in this crystal, r²SCAN+rVV10 and HSE06 agree on the trend of the levels that both give as values. Among 13 dopants, 33 pairs of those levels have the same charges and lie at least 5% of the gap apart in some functional, and both put 33 of these pairs in the same order. That leaves out any level that one of them doesn't settle, on which they may agree less. On whether a dopant can turn positive, negative, both or neither anywhere in the gap, they agree for 17 of the 21 whose stable charges both give. DD-RSH-CAM has too few of those levels to be compared.", "The remaining notes are on the crystal's structure and ground state.", "The crystal lies 24 meV per atom above another structure of this formula, one from Alexandria in space group R-3m, whose strongest bonds, judged by their lengths, form layers."]}, "run_times": {"this_property": ["Our DFT code, r²SCAN single point, 2 runs (2 atoms): 4 s (9×9×9 k-mesh) and 7 s (196 k-points) on 4 vCPUs (Intel Xeon).", "Our DFT code, r²SCAN single point with band energies, 4 runs (2 atoms): from 4 s (432 k-points, bands at 45 k-points) to 12 s (432 k-points, bands at 249 k-points) on 4 vCPUs, summing to 24 s.", "Our DFT code, HSE06 single point with band energies (2 atoms, 7×7×7 k-mesh, bands at 8 k-points): 24 s on 16 vCPUs (AMD EPYC).", "Our DFT code, r²SCAN DFPT Γ-point phonons, permittivity and Born charges with their ground state (2 atoms, 9×9×9 k-mesh, 18×18×18 k-mesh for the density and further k-points of its own for the field's response): 2.0 min on 4 vCPUs (AMD EPYC).", "pydefect, finite-size charge corrections, 52 runs: 1 to 2 s each on 4 vCPUs, summing to 1.7 min.", "Its runs, timed or not, include those on the perfect crystal, and the semilocal search for the defect's structures."]}}